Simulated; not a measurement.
{"formula": "SrCo2(AsO4)2", "space_group": "P-1", "property": "lattice thermal conductivity", "of": {"temperature_K": 600}, "method": {"name": "the phonons' Boltzmann equation with three-phonon, four-phonon and isotope scattering but none by spins, and wave-like tunnelling between branches, on forces from r²SCAN+U", "program": "The DFT code, phono3py 4.13 and FourPhonon 1.3, with our own scripts for the force constants", "known_error": "In our tests near 300 K, some in PBEsol, crystals that were too anharmonic for this method or had imaginary modes came out at 0.3 to 4 times the measured value."}, "notes": ["The crystal is taken as perfectly ordered, and any mixing of its elements on one kind of site, as in a solid solution, would usually lower the conductivity, and greatly if their masses differ widely.", "The forces are those of the antiferromagnetic state that was calculated, at 0 K. Heat that the spins carry is left out, and so is their scattering of phonons. That scattering would lower the lattice's part, above all where the spins are disordered. In our test at 300 K, MnF₂, MnO and MnTe, and NiO and Fe₂O₃ with a U, came out at 0.7 to 1.4 times their measured conductivities, but Cr₂O₃ at 3.4 times.", "An element's sites are numbered in the order in which the structure lists them.", "Wavevectors q are in the reciprocal axes of the conventional cell.", "The remaining notes are on the crystal's structure and ground state.", "In our tests on oxides, the gap in r²SCAN with a U missed measured ones by 0.5 eV on average, and was about as often too wide as too narrow.", "r²SCAN+U can choose the wrong magnetic order, or give one to a crystal that really has none."], "caution": "Some of these results are doubtful; see the notes after them.", "structure": {"cell": {"a": 5.676, "b": 7.008, "c": 9.482, "alpha": 106.72, "beta": 106.86, "gamma": 98.77}, "sites": [["Sr", "2i", 0.1946, 0.2433, 0.4495], ["Co", "2i", 0.0835, 0.8011, 0.9427], ["Co", "2i", 0.3322, 0.2411, 0.8515], ["As", "2i", 0.1585, 0.6815, 0.2605], ["As", "2i", 0.4566, 0.7766, 0.7972], ["O", "2i", 0.0397, 0.319, 0.9148], ["O", "2i", 0.0526, 0.8416, 0.3841], ["O", "2i", 0.1009, 0.4418, 0.2642], ["O", "2i", 0.2487, 0.9309, 0.8078], ["O", "2i", 0.2383, 0.0757, 0.1341], ["O", "2i", 0.3802, 0.6282, 0.6108], ["O", "2i", 0.4134, 0.657, 0.9252], ["O", "2i", 0.4721, 0.7703, 0.2956]], "relaxed_in": "r²SCAN+U (U = 2.3 eV on Co)", "starting_structure": "a calculated one from the Materials Project"}, "values": {"conductivity_W_per_m_K": null}, "ground_state": {"method": "r²SCAN+U", "program": "dft", "energy_above_hull_meV_per_atom": 0, "magnetic_order": "antiferromagnetic"}, "notes_on_the_results": {"notes": ["Those differ slightly, which adds to the error of any difference between the runs, and can by itself fail a check.", "The conductivity isn't settled, since at 600 K the calculated widths of its phonons are on average 10.7% of their frequencies, and we trust this perturbation theory only up to 8%. Without four-phonon scattering, whose calculated rates are unsure once they are so high, the mean width would be 6.8%. The fitted force constants give no imaginary phonon.", "The solution itself came to 0.99 W/(m K), as a mean over directions. That and the figures below may be far off, and count as no values. In our tests, crystals that were too anharmonic mostly came out at 0.4 to 0.9 times their measured conductivities, but CuI at 4 times. The force constants were fitted to the forces in 70 randomly displaced supercells, with Born charges found by perturbation theory with PBEsol+U, on the crystal as relaxed in that, with a U of 3.32 eV on Co.", "By direction, the solution came to 1.10 W/(m K) along a, 0.94 along b and 0.97 along c, and its principal values are 0.87, 0.96 and 1.13. The lowest lies 32° from the normal to a and b.", "The heat capacity is 2.95 MJ/(m³ K). In displacements as large as classical thermal motion's, the cubic forces are 22% of the harmonic ones. The strongest bonds set that figure, which says little of a loosely held atom. Over all the modes, most of which carry little heat, the phonons' widths are on average 10.7% of their frequencies, and would be 6.8% without four-phonon scattering. Four-phonon collisions make 32% of the scattering of those that carry the heat.", "Half of the heat is carried by phonons below 51 cm⁻¹, and nine tenths below 279, in a spectrum that reaches 909 and whose widest gap runs from 538 to 731. Half is carried by free paths of over 4.5 nm, in modes that hold 0.46% of the heat capacity. Half is carried by phonons that are faster than 2.6 km/s, and half by those that live longer than 1.6 ps. These medians follow whichever modes still carry the heat, so more scattering can raise them.", "By frequency, in steps of 50 cm⁻¹ from zero, the shares of the heat are 46, 28, 9, 4, 2, 1, 1, 1, 2 and 1%, with 5% above 500. By branch, counted from the lowest at each wavevector, the first 6 carry 16, 33, 20, 2, 1 and 2%, and the other 72 together 27%.", "These are the 8 modes with the largest shares of the heat on this mesh of 245 wavevectors, each with its number of equivalent wavevectors, its frequency, speed and lifetime, and their joint share: branch 3 at q = (1/7, 0, −1/7), ×2, 52 cm⁻¹, 5.5 km/s, 3.0 ps, 4.6%; branch 3 at q = (0, 1/7, −1/7), ×2, 34 cm⁻¹, 4.8 km/s, 4.0 ps, 3.9%; branch 2 at q = (0, 0, 1/5), ×2, 25 cm⁻¹, 3.1 km/s, 9.3 ps, 3.8%; branch 2 at q = (1/7, 0, −1/7), ×2, 25 cm⁻¹, 2.9 km/s, 7.6 ps, 3.2%; branch 3 at q = (1/7, −1/7, 0), ×2, 51 cm⁻¹, 4.7 km/s, 2.9 ps, 3.1%; branch 2 at q = (0, 1/7, −1/7), ×2, 23 cm⁻¹, 3.0 km/s, 7.0 ps, 2.6%; branch 2 at q = (0, 1/7, 2/35), ×2, 23 cm⁻¹, 2.7 km/s, 6.2 ps, 2.1%; branch 2 at q = (1/7, 0, 2/35), ×2, 30 cm⁻¹, 2.9 km/s, 4.5 ps, 1.9%. The modes nearest Γ also stand for the longer waves that the mesh misses, so their shares, and those of the lowest frequencies, depend on the mesh. The four-phonon rates are sampled at random, so the lifetime and share of a mode that is scattered mostly that way can be far off.", "It would be 24% higher without four-phonon scattering, the same with one isotope of each element, and the same by relaxation times, which treat every collision as resisting the flow. Tunnelling between modes gives 60% of it, or 0.59 W/(m K), which is left out of the shares of the heat above. Our own correction for the longest sound waves, which phono3py's mesh samples poorly, gives 7% of the conductivity. In grains of 100 nm, whose walls scatter every phonon, it is 0.96 W/(m K), or 97% as much. That includes 0.59 W/(m K) of tunnelling, which was calculated again with the walls' scattering added to the modes' widths. Of the heat in those grains, tunnelling aside, half is carried below 52 cm⁻¹ and nine tenths below 310, and the lowest three branches carry 65%. With tunnelling, the conductivity within such a grain is 1.06 W/(m K) along a, 0.92 along b and 0.94 along c. Tunnelling isn't calculated again for the mean values without four-phonon scattering and with one isotope of each element, but is held at 0.59 W/(m K).", "By the fitted force constants, the lowest optical mode at Γ is 70 cm⁻¹, with 48% of its kinetic energy on Sr, 25% on O (11% on O2), 14% on As (12% on As1) and 13% on Co (11% on Co2); and the lowest mode of the waves that double the cell, at q = (1/2, 1/2, 1/2), is 33 cm⁻¹, with 39% of its kinetic energy on Co (34% on Co2), 29% on O (13% on O7) and 27% on As (23% on As2). Under 40 cm⁻¹ the fit can be off by tens of cm⁻¹, and can hide a weak instability. A mode can be low because its atoms are heavy, so these shares needn't show which atom is held most loosely.", "At 600 K its phonons are strongly damped. Heat then also shifts their frequencies, which is left out, and can change the value by a third or more.", "A separate calculation of its harmonic spectrum, by frozen waves, found no imaginary mode at its own wavevectors."]}, "run_times": {"this_property": ["Drawing of randomly displaced supercells: 9 s on 4 vCPUs (AMD EPYC).", "r²SCAN+U single point, 60 runs (spin-polarised): from 64 s (156 atoms, 1 k-point) to 40 min (260 atoms, 4 k-points) on 16 vCPUs (AMD EPYC), summing to 10 h.", "r²SCAN+U single point, 2 runs (260 atoms, spin-polarised): 11 min (2 k-points) and 32 min (4 k-points) on 32 vCPUs (AMD EPYC).", "r²SCAN+U single point, with its SCF unconverged, 10 runs (spin-polarised): from 39 min to 80 min (both of those: 260 atoms, 1 k-point) on 16 vCPUs (AMD EPYC), summing to 9.5 h.", "r²SCAN+U single point, 10 runs (spin-polarised): from 24 min (260 atoms, 1 k-point) to 95 min (208 atoms, 2 k-points) on 32 vCPUs, summing to 9.7 h.", "r²SCAN+U single point, 2 runs (156 atoms, spin-polarised): 7.2 min (1 k-point) and 13 min (2 k-points) on 16 vCPUs (AMD EPYC).", "PBEsol+U single point, 3 runs (52 atoms, spin-polarised): from 29 s (18 k-points) to 72 s (72 k-points) on 16 vCPUs (AMD EPYC), summing to 2.4 min.", "PBEsol+U search for the lowest filling of the orbitals (52 atoms, 6 k-points, spin-polarised, light settings): 3.1 min on 16 vCPUs (AMD EPYC).", "PBEsol+U relaxation (52 atoms, 18 k-points, spin-polarised, 7 steps): 51 s on 16 vCPUs (AMD EPYC).", "PBEsol+U single point with band energies, 2 runs (52 atoms, 72 k-points, spin-polarised): 71 s (bands at 22 k-points) and 2.0 min (bands at 77 k-points) on 16 vCPUs (AMD EPYC).", "PBEsol+U DFPT permittivity and Born charges with their ground state (52 atoms, 24 k-points, 64-point k-mesh for the field's response in a reduced basis, spin-polarised): 27 min on 32 vCPUs (AMD EPYC).", "phono3py and FourPhonon, phonon Boltzmann transport with three-phonon scattering and randomly sampled four-phonon processes, after a fit of force constants to given forces (26 atoms, 245 three-phonon q-points): 20 min on 16 vCPUs (Intel Xeon).", "Together these used 672 vCPU-hours."]}}